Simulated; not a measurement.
{"formula": "LiCdAs", "space_group": "F-43m", "property": "surface energy and band edges", "of": {"face": "(2 1 1)", "terminations": ["LiCdAs, with LiCdAs at 1.28 Å beneath it as cut", "LiCdAs, with LiCdAs at 1.28 Å beneath it as cut"]}, "method": {"name": "r²SCAN on a slab", "program": "dft"}, "notes": ["The slab's two sides end in the same planes, but their atoms may lie differently, so its energy and stress are their means, and any pair of numbers has one for each.", "The slab is bare and stoichiometric. A learned potential (PET-OMat) chose its cut."], "caution": "Some of these results are doubtful; see the notes after them.", "structure": {"cell": {"a": 6.278}, "sites": [["Li", "4a", 0, 0, 0], ["Cd", "4b", 0.5, 0.5, 0.5], ["As", "4c", 0.25, 0.25, 0.25]], "relaxed_in": "r²SCAN", "starting_structure": "a calculated one from the Materials Project", "slab": {"atoms": 42, "thickness_A": 17.9, "surface_cell": {"a": 4.44, "b": 10.87, "gamma": 90.0}}}, "values": {"mean_surface_energy_J_per_m2": null, "ionisation_energy_eV": null, "electron_affinity_eV": null}, "ground_state": {"method": "r²SCAN", "program": "dft", "energy_above_hull_meV_per_atom": 0, "magnetic_order": "none"}, "notes_on_the_results": {"notes": ["As cut, the slab has an electric field inside, from a polar cut or from charge that passes between its sides, and it wasn't relaxed. Another termination of this face needn't have one. Such a field tilts a slab's levels, and makes its energy depend on its thickness. So its figures are unreliable, and none is given as a value.", "The cut breaks 8.3 Cd–As (2.72 Å) and 8.3 Li–As (2.72 Å) bonds per nm², besides 16.6 Li–Cd (3.14 Å) contacts, for the two new faces together.", "The remaining notes are on the crystal's structure and ground state.", "Learned potentials relaxed some other structures of this formula and put them higher, and DFT didn't calculate them, so one may still be lower.", "In r²SCAN, a gap as narrow as this crystal's is often half the real one, or less."], "on_the_method": {"known_error": "None applies, since it gives no value."}}, "run_times": {"this_property": ["The learned potential PET-OMat, first guess at the structure, which DFT may not use (3 atoms): 9 s on 4 vCPUs (AMD EPYC).", "The learned potential PET-OMat, screening and relaxations of candidate slabs, 5 runs (at most 128 atoms): from 31 s (1 face) to 2.7 min (7 faces) on 16 vCPUs, summing to 5.9 min.", "r²SCAN single point, 12 runs: from 9 s (6 atoms, 275 k-points) to 57 s (3 atoms, 3,510 k-points) on 4 vCPUs (AMD EPYC), summing to 4.8 min.", "r²SCAN single point, 12 runs: from 16 s (18 atoms, 169 k-points, cell with vacuum) to 3.2 min (84 atoms, 49 k-points, cell with vacuum) on 16 vCPUs (AMD EPYC), summing to 12 min.", "r²SCAN relaxation in a fixed cell, 4 runs (cell with vacuum): from 23 s (21 atoms, 20 k-points, 5 steps) to 53 s (42 atoms, 16 k-points, 5 steps) on 16 vCPUs (AMD EPYC), summing to 2.6 min.", "r²SCAN single point with band energies, 2 runs (cell with vacuum): 51 s (42 atoms, 25 k-points, bands at 16 k-points) and 60 s (30 atoms, 35 k-points, bands at 26 k-points) on 16 vCPUs (AMD EPYC).", "r²SCAN single point with band energies, 2 runs (3 atoms, bands at 1 k-point): 5 s (6×6×6 k-mesh) and 5 s (7×7×7 k-mesh) on 4 vCPUs (AMD EPYC).", "HSE06 single point (3 atoms, 6×6×6 k-mesh): 8 s on 16 vCPUs (AMD EPYC).", "HSE06 single point, 2 runs (cell with vacuum): 40 s (21 atoms, 12 k-points) and 59 s (30 atoms, 9 k-points) on 16 vCPUs (AMD EPYC).", "Together these used 6.7 vCPU-hours.", "These runs were for 6 cuts of its faces together."]}}